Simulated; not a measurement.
{"formula": "MgCo6AsP3", "space_group": "P-6m2", "property": "magnetic moments under pressure", "method": {"name": "r²SCAN, from cells of slightly less and more volume with the shape and atoms relaxed, at 0 K", "program": "dft", "known_error": "In our tests of r²SCAN on three strongly magnetic metals, the net moment's fall with pressure was within 12% of the measured one in two of them, but three times too small in YFe₂, and in 29 crystals whose d ln m/d ln V was 1 or more, another meta-GGA found no magnetic order in half, and typically differed by a factor of two in the rest."}, "notes": ["The remaining notes are on the crystal's structure and ground state.", "r²SCAN puts the magnetic metals Cr, Fe and Co too low in energy beside many of their compounds, so one that has been made can seem unstable, most of all where that element is among its competing phases.", "r²SCAN can give a metal moments that are too large, or that the real one lacks, and can choose the wrong order."], "caution": "The crystal's structure or ground state is in some doubt; see the notes after the results.", "structure": {"cell": {"a": 6.605, "c": 3.38}, "sites": [["Mg", "1a", 0, 0, 0], ["Co", "3j", 0.5395, 0.4605, 0], ["Co", "3k", 0.1937, 0.8063, 0.5], ["As", "1c", "1/3", "2/3", 0], ["P", "3k", 0.815, 0.185, 0.5]], "relaxed_in": "r²SCAN", "starting_structure": "a calculated one from the Open Quantum Materials Database"}, "values": {"log_moment_slope_with_log_volume": 4.42, "hydrostatic_bulk_modulus_GPa": 195}, "ground_state": {"method": "r²SCAN", "program": "dft", "energy_above_hull_meV_per_atom": 90, "magnetic_order": "antiferromagnetic"}, "notes_on_the_results": {"notes": ["With 2% less and more volume (steps of 0.02 in ln V), and the shape and atoms relaxed, in the same magnetic order, the pressure changes by +4.11 and −3.69 GPa, which is a bulk modulus of 195 GPa. Each 1% of volume changes a by 0.31% and c by 0.39%.", "The integral of the spin density's size, which is 0.23 μB per atom, changes by −8.23% when squeezed and by +9.46% when stretched, so d ln m/d ln V is 4.42.", "The remaining notes are on the crystal's structure and ground state.", "A non-collinear magnetic order, of which none was calculated, is likely to be lower."]}, "run_times": {"this_property": ["r²SCAN relaxation in a fixed cell, 6 runs (22 atoms, 384 k-points, spin-polarised): from 2.5 min (3 steps) to 4.5 min (4 steps) on 16 vCPUs (Intel Xeon), summing to 18 min."]}}